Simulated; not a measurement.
{"material": "amorphous Nb₀.₈Hf₀.₂O₂.₄ on 4H-SiC", "family": "amorphous insulators on GaN and silicon carbide", "design": {"channel": "4H-SiC", "host": "Nb", "guest": "Hf", "share": 0.2, "nitrogen": 0}, "what": "one periodic stack of amorphous Nb₀.₈Hf₀.₂O₂.₄ and 4H-SiC(0001), with two interfaces", "formula": "Hf5Nb20C120H24O72Si120", "method": "Quenched from the melt with the learned potential PET-MAD, and partly relaxed in r²SCAN with the channel's inner planes held. The barriers use this stack's line-up, HSE06 edges for the channel, and dielectric-dependent PBE0 edges for the vibrating glass. The channel is two mirrored halves, whose backs are capped with hydrogen and face each other across a gap.", "check_against_measurements": {"summary": "Barriers for holes were compared with 18 photoemission values from three groups, mostly of simple oxides on GaN. A change of insulator within one group's values was 0.63 eV off, against 1.03 eV for predicting no change, but among the metal oxides alone it was hardly better than predicting no change. Barriers for electrons failed the same check (1.6 eV off, no better than no change), and oxynitrides, the interface's own dipole and the other properties are unchecked.", "properties": {"barrier for holes": {"bar": "missed, with an error in a change of 0.63 eV, where 0.5 was allowed and predicting no change gives 1.03", "least_change_taken_as_resolved": "0.65 eV"}}, "failed": {"barrier for electrons": "an error in a change of 1.63 eV, against a bar of 0.50 and 1.60 for predicting no change"}}, "known_limit": "Against 12 measured cases on GaN and SiC, ten of this method's conduction edges were within about 0.8 eV, as often high as low. MgO's was about 3 eV too low, and that of an oxide of Al and Ti 1.5 eV too high. So a change in the barrier for electrons between insulators was no better than predicting none.", "caveats": ["By our own rule, a cell is partly crystallised if its cations' strongest Bragg peak is over half a perfect crystal's. Glassy ones have 0.15 to 0.4 of it, and some lie between.", "The hybrid's gaps of these glasses can miss those of real films by about 2 eV either way. Silica's is 9.9 eV against a measured 8.9 (Afanas'ev and Stesmans, 2000), and MgO's barriers on GaN are 2.3 eV for holes and 0.1 for electrons, against a measured 1.2 and 2.8 (Supardan and colleagues, 2019)."], "quench_ps": 14.4, "partly_crystallised": false, "strongest_bragg_peak_of_the_cations": 0.351, "barriers_ev": {"electrons": -0.439, "holes": 2.443}, "r2scan_gap_at_one_k_point_ev": 1.694, "largest_force_left_ev_angstrom": 0.07, "structure_from_learned_potential": {"lattice_angstrom": [[9.228, 5.328, 0.0], [-9.228, 5.328, 0.0], [0.0, 0.0, 45.528]], "sites_fractional": [["Si", 0.0005, 0.497, 0.6038], ["Si", 0.1683, 0.8369, 0.6021], ["Si", 0.9979, 0.0061, 0.6], ["Si", 0.1692, 0.3351, 0.5995], ["Si", 0.3324, 0.673, 0.601], ["Si", 0.3261, 0.1668, 0.6022], ["Si", 0.5007, 0.5062, 0.6036], ["Si", 0.6638, 0.8331, 0.602], ["Si", 0.4959, 0.0014, 0.6003], ["Si", 0.6624, 0.3305, 0.6021], ["Si", 0.8405, 0.6723, 0.6038], ["Si", 0.8263, 0.1643, 0.6018], ["C", 0.1627, 0.6667, 0.5884], ["C", 0.3309, 0.0027, 0.5877], ["C", 0.1654, 0.1681, 0.586], ["C", 0.3354, 0.5061, 0.5882], ["C", 0.5, 0.8362, 0.5873], ["C", 0.4965, 0.3357, 0.5898], ["C", 0.6704, 0.6685, 0.5893], ["C", 0.8282, 0.9995, 0.5879], ["C", 0.6633, 0.1668, 0.587], ["C", 0.8335, 0.5006, 0.5902], ["C", 0.0019, 0.8379, 0.5886], ["C", 0.9974, 0.3313, 0.5886], ["Si", 0.1655, 0.6663, 0.5469], ["Si", 0.3326, 0.0005, 0.5465], ["Si", 0.1667, 0.1666, 0.5457], ["Si", 0.3342, 0.5014, 0.5467], ["Si", 0.5003, 0.8339, 0.5463], ["Si", 0.4992, 0.3338, 0.5474], ["Si", 0.6676, 0.6667, 0.5473], ["Si", 0.832, 0.9998, 0.5465], ["Si", 0.6661, 0.1666, 0.5462], ["Si", 0.8335, 0.5003, 0.5476], ["Si", 0.0003, 0.8338, 0.5469], ["Si", 0.9991, 0.333, 0.5468], ["C", 0.1667, 0.5, 0.5329], ["C", 0.3333, 0.8333, 0.5329], ["C", 0.1667, 1.0, 0.5329], ["C", 0.3333, 0.3333, 0.5329], ["C", 0.5, 0.6667, 0.5329], ["C", 0.5, 0.1667, 0.5329], ["C", 0.6667, 0.5, 0.5329], ["C", 0.8333, 0.8333, 0.5329], ["C", 0.6667, 1.0, 0.5329], ["C", 0.8333, 0.3333, 0.5329], ["C", 0.0, 0.6667, 0.5329], ["C", 0.0, 0.1667, 0.5329], ["Si", 0.1667, 0.5, 0.4913], ["Si", 0.3333, 0.8333, 0.4913], ["Si", 0.1667, 1.0, 0.4913], ["Si", 0.3333, 0.3333, 0.4913], ["Si", 0.5, 0.6667, 0.4913], ["Si", 0.5, 0.1667, 0.4913], ["Si", 0.6667, 0.5, 0.4913], ["Si", 0.8333, 0.8333, 0.4913], ["Si", 0.6667, 1.0, 0.4913], ["Si", 0.8333, 0.3333, 0.4913], ["Si", 0.0, 0.6667, 0.4913], ["Si", 0.0, 0.1667, 0.4913], ["C", 0.1667, 0.6667, 0.4775], ["C", 0.3333, 0.0, 0.4775], ["C", 0.1667, 0.1667, 0.4775], ["C", 0.3333, 0.5, 0.4775], ["C", 0.5, 0.8333, 0.4775], ["C", 0.5, 0.3333, 0.4775], ["C", 0.6667, 0.6667, 0.4775], ["C", 0.8333, 0.0, 0.4775], ["C", 0.6667, 0.1667, 0.4775], ["C", 0.8333, 0.5, 0.4775], ["C", 0.0, 0.8333, 0.4775], ["C", 0.0, 0.3333, 0.4775], ["Si", 0.1667, 0.6667, 0.436], ["Si", 0.3333, 0.0, 0.436], ["Si", 0.1667, 0.1667, 0.436], ["Si", 0.3333, 0.5, 0.436], ["Si", 0.5, 0.8333, 0.436], ["Si", 0.5, 0.3333, 0.436], ["Si", 0.6667, 0.6667, 0.436], ["Si", 0.8333, 0.0, 0.436], ["Si", 0.6667, 0.1667, 0.436], ["Si", 0.8333, 0.5, 0.436], ["Si", 0.0, 0.8333, 0.436], ["Si", 0.0, 0.3333, 0.436], ["C", 1.0, 0.5, 0.4223], ["C", 0.1667, 0.8333, 0.4223], ["C", 0.0, 0.0, 0.4223], ["C", 0.1667, 0.3333, 0.4223], ["C", 0.3333, 0.6667, 0.4223], ["C", 0.3333, 0.1667, 0.4223], ["C", 0.5, 0.5, 0.4223], ["C", 0.6667, 0.8333, 0.4223], ["C", 0.5, 1.0, 0.4223], ["C", 0.6667, 0.3333, 0.4223], ["C", 0.8333, 0.6667, 0.4223], ["C", 0.8333, 0.1667, 0.4223], ["Si", 1.0, 0.5, 0.3807], ["Si", 0.1667, 0.8333, 0.3807], ["Si", 0.0, 0.0, 0.3807], ["Si", 0.1667, 0.3333, 0.3807], ["Si", 0.3333, 0.6667, 0.3807], ["Si", 0.3333, 0.1667, 0.3807], ["Si", 0.5, 0.5, 0.3807], ["Si", 0.6667, 0.8333, 0.3807], ["Si", 0.5, 1.0, 0.3807], ["Si", 0.6667, 0.3333, 0.3807], ["Si", 0.8333, 0.6667, 0.3807], ["Si", 0.8333, 0.1667, 0.3807], ["C", 0.1667, 0.6667, 0.3669], ["C", 0.3333, 0.0, 0.3669], ["C", 0.1667, 0.1667, 0.3669], ["C", 0.3333, 0.5, 0.3669], ["C", 0.5, 0.8333, 0.3669], ["C", 0.5, 0.3333, 0.3669], ["C", 0.6667, 0.6667, 0.3669], ["C", 0.8333, 0.0, 0.3669], ["C", 0.6667, 0.1667, 0.3669], ["C", 0.8333, 0.5, 0.3669], ["C", 0.0, 0.8333, 0.3669], ["C", 0.0, 0.3333, 0.3669], ["H", 0.1667, 0.6667, 0.3434], ["H", 0.3333, 0.0, 0.3434], ["H", 0.1667, 0.1667, 0.3434], ["H", 0.3333, 0.5, 0.3434], ["H", 0.5, 0.8333, 0.3434], ["H", 0.5, 0.3333, 0.3434], ["H", 0.6667, 0.6667, 0.3434], ["H", 0.8333, 0.0, 0.3434], ["H", 0.6667, 0.1667, 0.3434], ["H", 0.8333, 0.5, 0.3434], ["H", 0.0, 0.8333, 0.3434], ["H", 0.0, 0.3333, 0.3434], ["Si", 0.0044, 0.5066, 0.0006], ["Si", 0.1668, 0.8384, 0.9996], ["Si", 0.0004, 0.0015, 0.0006], ["Si", 0.1636, 0.3328, 0.0006], ["Si", 0.3351, 0.6696, 0.9991], ["Si", 0.3323, 0.1721, 0.9985], ["Si", 0.5011, 0.5065, 0.9975], ["Si", 0.6682, 0.8361, 0.0019], ["Si", 0.5012, 0.0021, 0.9998], ["Si", 0.6731, 0.3386, 0.9986], ["Si", 0.8382, 0.6705, 0.999], ["Si", 0.8325, 0.1674, 0.0009], ["C", 0.1704, 0.6727, 0.0135], ["C", 0.3348, 0.0054, 0.0125], ["C", 0.1667, 0.1683, 0.0142], ["C", 0.3328, 0.5009, 0.0131], ["C", 0.4998, 0.8351, 0.0144], ["C", 0.5029, 0.3379, 0.0112], ["C", 0.669, 0.6678, 0.0131], ["C", 0.8357, 0.0029, 0.0148], ["C", 0.6667, 0.1703, 0.0137], ["C", 0.8357, 0.5038, 0.0137], ["C", 0.0003, 0.8357, 0.0143], ["C", 0.9995, 0.3362, 0.0137], ["Si", 0.1676, 0.668, 0.055], ["Si", 0.3336, 0.0011, 0.0546], ["Si", 0.1668, 0.1668, 0.0554], ["Si", 0.3335, 0.5002, 0.0548], ["Si", 0.4995, 0.8334, 0.0554], ["Si", 0.5006, 0.3342, 0.0541], ["Si", 0.667, 0.6663, 0.0548], ["Si", 0.8339, 0.0005, 0.0557], ["Si", 0.6665, 0.1675, 0.0551], ["Si", 0.8334, 0.5006, 0.0551], ["Si", 0.9997, 0.8334, 0.0553], ["Si", 0.9999, 0.3339, 0.0553], ["C", 0.1667, 0.5, 0.069], ["C", 0.3333, 0.8333, 0.069], ["C", 0.1667, 1.0, 0.069], ["C", 0.3333, 0.3333, 0.069], ["C", 0.5, 0.6667, 0.069], ["C", 0.5, 0.1667, 0.069], ["C", 0.6667, 0.5, 0.069], ["C", 0.8333, 0.8333, 0.069], ["C", 0.6667, 1.0, 0.069], ["C", 0.8333, 0.3333, 0.069], ["C", 0.0, 0.6667, 0.069], ["C", 0.0, 0.1667, 0.069], ["Si", 0.1667, 0.5, 0.1106], ["Si", 0.3333, 0.8333, 0.1106], ["Si", 0.1667, 1.0, 0.1106], ["Si", 0.3333, 0.3333, 0.1106], ["Si", 0.5, 0.6667, 0.1106], ["Si", 0.5, 0.1667, 0.1106], ["Si", 0.6667, 0.5, 0.1106], ["Si", 0.8333, 0.8333, 0.1106], ["Si", 0.6667, 1.0, 0.1106], ["Si", 0.8333, 0.3333, 0.1106], ["Si", 0.0, 0.6667, 0.1106], ["Si", 0.0, 0.1667, 0.1106], ["C", 0.1667, 0.6667, 0.1245], ["C", 0.3333, 0.0, 0.1245], ["C", 0.1667, 0.1667, 0.1245], ["C", 0.3333, 0.5, 0.1245], ["C", 0.5, 0.8333, 0.1245], ["C", 0.5, 0.3333, 0.1245], ["C", 0.6667, 0.6667, 0.1245], ["C", 0.8333, 0.0, 0.1245], ["C", 0.6667, 0.1667, 0.1245], ["C", 0.8333, 0.5, 0.1245], ["C", 0.0, 0.8333, 0.1245], ["C", 0.0, 0.3333, 0.1245], ["Si", 0.1667, 0.6667, 0.1659], ["Si", 0.3333, 0.0, 0.1659], ["Si", 0.1667, 0.1667, 0.1659], ["Si", 0.3333, 0.5, 0.1659], ["Si", 0.5, 0.8333, 0.1659], ["Si", 0.5, 0.3333, 0.1659], ["Si", 0.6667, 0.6667, 0.1659], ["Si", 0.8333, 0.0, 0.1659], ["Si", 0.6667, 0.1667, 0.1659], ["Si", 0.8333, 0.5, 0.1659], ["Si", 0.0, 0.8333, 0.1659], ["Si", 0.0, 0.3333, 0.1659], ["C", 1.0, 0.5, 0.1796], ["C", 0.1667, 0.8333, 0.1796], ["C", 0.0, 0.0, 0.1796], ["C", 0.1667, 0.3333, 0.1796], ["C", 0.3333, 0.6667, 0.1796], ["C", 0.3333, 0.1667, 0.1796], ["C", 0.5, 0.5, 0.1796], ["C", 0.6667, 0.8333, 0.1796], ["C", 0.5, 1.0, 0.1796], ["C", 0.6667, 0.3333, 0.1796], ["C", 0.8333, 0.6667, 0.1796], ["C", 0.8333, 0.1667, 0.1796], ["Si", 1.0, 0.5, 0.2212], ["Si", 0.1667, 0.8333, 0.2212], ["Si", 0.0, 0.0, 0.2212], ["Si", 0.1667, 0.3333, 0.2212], ["Si", 0.3333, 0.6667, 0.2212], ["Si", 0.3333, 0.1667, 0.2212], ["Si", 0.5, 0.5, 0.2212], ["Si", 0.6667, 0.8333, 0.2212], ["Si", 0.5, 1.0, 0.2212], ["Si", 0.6667, 0.3333, 0.2212], ["Si", 0.8333, 0.6667, 0.2212], ["Si", 0.8333, 0.1667, 0.2212], ["C", 0.1667, 0.6667, 0.2351], ["C", 0.3333, 0.0, 0.2351], ["C", 0.1667, 0.1667, 0.2351], ["C", 0.3333, 0.5, 0.2351], ["C", 0.5, 0.8333, 0.2351], ["C", 0.5, 0.3333, 0.2351], ["C", 0.6667, 0.6667, 0.2351], ["C", 0.8333, 0.0, 0.2351], ["C", 0.6667, 0.1667, 0.2351], ["C", 0.8333, 0.5, 0.2351], ["C", 0.0, 0.8333, 0.2351], ["C", 0.0, 0.3333, 0.2351], ["H", 0.1667, 0.6667, 0.2586], ["H", 0.3333, 0.0, 0.2586], ["H", 0.1667, 0.1667, 0.2586], ["H", 0.3333, 0.5, 0.2586], ["H", 0.5, 0.8333, 0.2586], ["H", 0.5, 0.3333, 0.2586], ["H", 0.6667, 0.6667, 0.2586], ["H", 0.8333, 0.0, 0.2586], ["H", 0.6667, 0.1667, 0.2586], ["H", 0.8333, 0.5, 0.2586], ["H", 0.0, 0.8333, 0.2586], ["H", 0.0, 0.3333, 0.2586], ["O", 0.692, 0.4796, 0.7509], ["O", 0.3574, 0.6654, 0.7539], ["Nb", 0.3809, 0.1464, 0.7086], ["O", 0.8158, 0.1472, 0.9654], ["Nb", 0.5126, 0.6921, 0.7775], ["O", 0.2942, 0.158, 0.6379], ["O", 0.3399, 0.6671, 0.9634], ["O", 0.2141, 0.6211, 0.8534], ["O", 0.4458, 0.4677, 0.7726], ["O", 0.0003, 0.3385, 0.86], ["O", 0.9195, 0.5602, 0.8332], ["O", 0.1441, 0.6799, 0.681], ["O", 0.5656, 0.987, 0.6833], ["O", 0.4836, 0.0006, 0.6365], ["O", 0.8595, 0.6784, 0.9628], ["Nb", 0.456, 0.983, 0.8052], ["O", 0.852, 0.7956, 0.9097], ["Nb", 0.1605, 0.6279, 0.7511], ["O", 0.876, 0.6935, 0.6399], ["Hf", 0.5183, 0.1363, 0.8793], ["O", 0.2707, 0.2224, 0.6944], ["O", 0.8798, 0.6527, 0.7019], ["O", 0.1545, 0.8506, 0.9642], ["O", 0.8168, 0.0138, 0.9152], ["O", 0.5535, 0.2364, 0.6904], ["O", 0.5631, 0.8067, 0.9165], ["O", 0.0678, 0.289, 0.6815], ["O", 0.7967, 0.1525, 0.6375], ["O", 0.0623, 0.482, 0.7224], ["Nb", 0.7049, 0.7994, 0.8873], ["O", 0.0583, 0.2248, 0.9014], ["O", 0.2805, 0.3847, 0.852], ["O", 0.6019, 0.4342, 0.8163], ["O", 0.7015, 0.3548, 0.9621], ["O", 0.1332, 0.8047, 0.8583], ["Hf", 0.4965, 0.5067, 0.8479], ["O", 0.6734, 0.7278, 0.7541], ["O", 0.3407, 0.7018, 0.6362], ["O", 0.1473, 0.312, 0.9646], ["Nb", 0.363, 0.8397, 0.6679], ["Nb", 0.542, 0.3669, 0.7767], ["O", 0.1853, 0.3294, 0.6348], ["O", 0.2367, 0.5834, 0.9059], ["Nb", 0.0246, 0.4358, 0.6812], ["O", 0.518, 0.1665, 0.7917], ["Nb", 0.6644, 0.1684, 0.6647], ["O", 0.7226, 0.257, 0.8627], ["O", 0.6402, 0.1076, 0.9087], ["O", 0.4987, 0.5241, 0.962], ["O", 0.7794, 0.5017, 0.9017], ["Nb", 0.1149, 0.6702, 0.8266], ["O", 0.649, 0.819, 0.638], ["Hf", 0.4184, 0.6001, 0.9312], ["O", 0.8982, 0.3432, 0.9158], ["O", 0.9972, 0.0329, 0.6354], ["O", 0.3134, 0.1854, 0.9626], ["O", 0.8288, 0.3194, 0.6863], ["O", 0.5197, 0.3255, 0.8689], ["O", 0.4143, 0.2102, 0.747], ["O", 0.7227, 0.784, 0.6941], ["O", 0.0952, 0.5677, 0.7899], ["O", 0.0514, 0.7008, 0.916], ["Nb", 0.012, 0.8502, 0.9369], ["O", 0.0088, 0.4824, 0.6397], ["O", 0.1408, 0.0244, 0.9167], ["Nb", 0.6692, 0.9937, 0.9416], ["O", 0.4194, 0.7103, 0.6873], ["O", 0.7143, 0.6471, 0.8591], ["O", 0.5067, 0.5299, 0.6394], ["O", 0.0054, 0.9995, 0.9641], ["O", 0.5492, 0.8897, 0.7874], ["Nb", 0.1443, 0.1717, 0.6608], ["O", 0.3143, 0.9546, 0.6945], ["Nb", 0.7105, 0.63, 0.7208], ["O", 0.6695, 0.8468, 0.9665], ["O", 0.5022, 0.612, 0.8855], ["O", 0.551, 0.5218, 0.6984], ["O", 0.5149, 0.0011, 0.9641], ["O", 0.1498, 0.7797, 0.7429], ["Nb", 0.1877, 0.2089, 0.9353], ["O", 0.4954, 0.6426, 0.8169], ["O", 0.1795, 0.8412, 0.6384], ["O", 0.258, 0.8503, 0.8034], ["Nb", 0.8595, 0.4658, 0.9356], ["O", 0.6533, 0.3036, 0.6373], ["O", 0.355, 0.93, 0.898], ["Hf", 0.842, 0.1703, 0.8856], ["O", 0.3135, 0.3806, 0.9152], ["Nb", 0.1695, 0.406, 0.8802], ["O", 0.0075, 0.5149, 0.9649], ["Nb", 0.0204, 0.769, 0.6713], ["O", 0.7499, 0.9557, 0.8632], ["O", 0.0633, 0.9492, 0.6807], ["Nb", 0.2082, 0.7501, 0.8904], ["O", 0.4809, 0.0078, 0.845], ["Nb", 0.5619, 0.6813, 0.6695], ["Hf", 0.7445, 0.4619, 0.8595]]}, "structure_after_r2scan": {"lattice_angstrom": [[9.228, 5.328, 0.0], [-9.228, 5.328, 0.0], [0.0, 0.0, 45.528]], "sites_fractional": [["Si", 0.0003, 0.4953, 0.6037], ["Si", 0.1681, 0.8342, 0.6018], ["Si", 0.9984, 0.004, 0.6004], ["Si", 0.1703, 0.3335, 0.5999], ["Si", 0.3327, 0.6704, 0.601], ["Si", 0.3271, 0.1649, 0.6021], ["Si", 0.502, 0.5036, 0.6034], ["Si", 0.6649, 0.831, 0.602], ["Si", 0.4964, 0.9991, 0.6006], ["Si", 0.6626, 0.3281, 0.6023], ["Si", 0.8402, 0.6699, 0.6036], ["Si", 0.8275, 0.1628, 0.6018], ["C", 0.1631, 0.6646, 0.5884], ["C", 0.3317, 0.0008, 0.5879], ["C", 0.1656, 0.1663, 0.5862], ["C", 0.336, 0.5041, 0.5883], ["C", 0.5008, 0.8344, 0.5876], ["C", 0.4973, 0.3335, 0.5898], ["C", 0.6707, 0.6668, 0.5892], ["C", 0.8292, 0.9979, 0.5881], ["C", 0.6639, 0.165, 0.5872], ["C", 0.8331, 0.4985, 0.5903], ["C", 0.0018, 0.8362, 0.5886], ["C", 0.9987, 0.33, 0.5889], ["Si", 0.1655, 0.6658, 0.5468], ["Si", 0.3328, 0.0003, 0.5465], ["Si", 0.1666, 0.1663, 0.5458], ["Si", 0.3343, 0.501, 0.5467], ["Si", 0.5005, 0.8337, 0.5464], ["Si", 0.4992, 0.3334, 0.5473], ["Si", 0.6677, 0.6665, 0.5472], ["Si", 0.8321, 0.9995, 0.5466], ["Si", 0.6661, 0.1662, 0.5463], ["Si", 0.8334, 0.4998, 0.5476], ["Si", 0.0003, 0.8337, 0.5468], ["Si", 0.9994, 0.3326, 0.5469], ["C", 0.1667, 0.5, 0.5329], ["C", 0.3333, 0.8333, 0.5329], ["C", 0.1667, 1.0, 0.5329], ["C", 0.3333, 0.3333, 0.5329], ["C", 0.5, 0.6667, 0.5329], ["C", 0.5, 0.1667, 0.5329], ["C", 0.6667, 0.5, 0.5329], ["C", 0.8333, 0.8333, 0.5329], ["C", 0.6667, 1.0, 0.5329], ["C", 0.8333, 0.3333, 0.5329], ["C", 0.0, 0.6667, 0.5329], ["C", 0.0, 0.1667, 0.5329], ["Si", 0.1667, 0.5, 0.4913], ["Si", 0.3333, 0.8333, 0.4913], ["Si", 0.1667, 1.0, 0.4913], ["Si", 0.3333, 0.3333, 0.4913], ["Si", 0.5, 0.6667, 0.4913], ["Si", 0.5, 0.1667, 0.4913], ["Si", 0.6667, 0.5, 0.4913], ["Si", 0.8333, 0.8333, 0.4913], ["Si", 0.6667, 1.0, 0.4913], ["Si", 0.8333, 0.3333, 0.4913], ["Si", 0.0, 0.6667, 0.4913], ["Si", 0.0, 0.1667, 0.4913], ["C", 0.1667, 0.6667, 0.4775], ["C", 0.3333, 0.0, 0.4775], ["C", 0.1667, 0.1667, 0.4775], ["C", 0.3333, 0.5, 0.4775], ["C", 0.5, 0.8333, 0.4775], ["C", 0.5, 0.3333, 0.4775], ["C", 0.6667, 0.6667, 0.4775], ["C", 0.8333, 0.0, 0.4775], ["C", 0.6667, 0.1667, 0.4775], ["C", 0.8333, 0.5, 0.4775], ["C", 0.0, 0.8333, 0.4775], ["C", 0.0, 0.3333, 0.4775], ["Si", 0.1667, 0.6667, 0.436], ["Si", 0.3333, 0.0, 0.436], ["Si", 0.1667, 0.1667, 0.436], ["Si", 0.3333, 0.5, 0.436], ["Si", 0.5, 0.8333, 0.436], ["Si", 0.5, 0.3333, 0.436], ["Si", 0.6667, 0.6667, 0.436], ["Si", 0.8333, 0.0, 0.436], ["Si", 0.6667, 0.1667, 0.436], ["Si", 0.8333, 0.5, 0.436], ["Si", 0.0, 0.8333, 0.436], ["Si", 0.0, 0.3333, 0.436], ["C", 1.0, 0.5, 0.4223], ["C", 0.1667, 0.8333, 0.4223], ["C", 0.0, 0.0, 0.4223], ["C", 0.1667, 0.3333, 0.4223], ["C", 0.3333, 0.6667, 0.4223], ["C", 0.3333, 0.1667, 0.4223], ["C", 0.5, 0.5, 0.4223], ["C", 0.6667, 0.8333, 0.4223], ["C", 0.5, 1.0, 0.4223], ["C", 0.6667, 0.3333, 0.4223], ["C", 0.8333, 0.6667, 0.4223], ["C", 0.8333, 0.1667, 0.4223], ["Si", 1.0, 0.5, 0.3807], ["Si", 0.1667, 0.8333, 0.3807], ["Si", 0.0, 0.0, 0.3807], ["Si", 0.1667, 0.3333, 0.3807], ["Si", 0.3333, 0.6667, 0.3807], ["Si", 0.3333, 0.1667, 0.3807], ["Si", 0.5, 0.5, 0.3807], ["Si", 0.6667, 0.8333, 0.3807], ["Si", 0.5, 1.0, 0.3807], ["Si", 0.6667, 0.3333, 0.3807], ["Si", 0.8333, 0.6667, 0.3807], ["Si", 0.8333, 0.1667, 0.3807], ["C", 0.1667, 0.6667, 0.3669], ["C", 0.3333, 0.0, 0.3669], ["C", 0.1667, 0.1667, 0.3669], ["C", 0.3333, 0.5, 0.3669], ["C", 0.5, 0.8333, 0.3669], ["C", 0.5, 0.3333, 0.3669], ["C", 0.6667, 0.6667, 0.3669], ["C", 0.8333, 0.0, 0.3669], ["C", 0.6667, 0.1667, 0.3669], ["C", 0.8333, 0.5, 0.3669], ["C", 0.0, 0.8333, 0.3669], ["C", 0.0, 0.3333, 0.3669], ["H", 0.1667, 0.6667, 0.3434], ["H", 0.3333, 0.0, 0.3434], ["H", 0.1667, 0.1667, 0.3434], ["H", 0.3333, 0.5, 0.3434], ["H", 0.5, 0.8333, 0.3434], ["H", 0.5, 0.3333, 0.3434], ["H", 0.6667, 0.6667, 0.3434], ["H", 0.8333, 0.0, 0.3434], ["H", 0.6667, 0.1667, 0.3434], ["H", 0.8333, 0.5, 0.3434], ["H", 0.0, 0.8333, 0.3434], ["H", 0.0, 0.3333, 0.3434], ["Si", 0.0024, 0.5028, 0.0004], ["Si", 0.1663, 0.8345, 0.0001], ["Si", 0.0004, 0.9987, 0.0007], ["Si", 0.1627, 0.3291, 0.0006], ["Si", 0.3343, 0.6651, 0.9991], ["Si", 0.3322, 0.1686, 0.999], ["Si", 0.5005, 0.5023, 0.9982], ["Si", 0.6671, 0.8322, 0.0024], ["Si", 0.5007, 0.9981, 0.9998], ["Si", 0.6709, 0.3342, 0.9992], ["Si", 0.8371, 0.6688, 0.9999], ["Si", 0.8308, 0.1627, 0.001], ["C", 0.1693, 0.6685, 0.0132], ["C", 0.3347, 0.0021, 0.0125], ["C", 0.1665, 0.1655, 0.0143], ["C", 0.3319, 0.4973, 0.0132], ["C", 0.4987, 0.8316, 0.0144], ["C", 0.5022, 0.3346, 0.0116], ["C", 0.6679, 0.6649, 0.0135], ["C", 0.8353, 0.9996, 0.0148], ["C", 0.6658, 0.1667, 0.0138], ["C", 0.8345, 0.5009, 0.0137], ["C", 0.0006, 0.8337, 0.0146], ["C", 0.9982, 0.3329, 0.0134], ["Si", 0.1673, 0.6671, 0.055], ["Si", 0.3336, 0.0005, 0.0547], ["Si", 0.1667, 0.1662, 0.0554], ["Si", 0.3332, 0.4995, 0.0548], ["Si", 0.4991, 0.8327, 0.0554], ["Si", 0.5004, 0.3336, 0.0544], ["Si", 0.6668, 0.6658, 0.0551], ["Si", 0.834, 0.0, 0.0557], ["Si", 0.6662, 0.1667, 0.0552], ["Si", 0.8333, 0.5001, 0.0551], ["Si", 0.9998, 0.8333, 0.0555], ["Si", 0.9995, 0.3332, 0.0552], ["C", 0.1667, 0.5, 0.069], ["C", 0.3333, 0.8333, 0.069], ["C", 0.1667, 1.0, 0.069], ["C", 0.3333, 0.3333, 0.069], ["C", 0.5, 0.6667, 0.069], ["C", 0.5, 0.1667, 0.069], ["C", 0.6667, 0.5, 0.069], ["C", 0.8333, 0.8333, 0.069], ["C", 0.6667, 1.0, 0.069], ["C", 0.8333, 0.3333, 0.069], ["C", 0.0, 0.6667, 0.069], ["C", 0.0, 0.1667, 0.069], ["Si", 0.1667, 0.5, 0.1106], ["Si", 0.3333, 0.8333, 0.1106], ["Si", 0.1667, 1.0, 0.1106], ["Si", 0.3333, 0.3333, 0.1106], ["Si", 0.5, 0.6667, 0.1106], ["Si", 0.5, 0.1667, 0.1106], ["Si", 0.6667, 0.5, 0.1106], ["Si", 0.8333, 0.8333, 0.1106], ["Si", 0.6667, 1.0, 0.1106], ["Si", 0.8333, 0.3333, 0.1106], ["Si", 0.0, 0.6667, 0.1106], ["Si", 0.0, 0.1667, 0.1106], ["C", 0.1667, 0.6667, 0.1245], ["C", 0.3333, 0.0, 0.1245], ["C", 0.1667, 0.1667, 0.1245], ["C", 0.3333, 0.5, 0.1245], ["C", 0.5, 0.8333, 0.1245], ["C", 0.5, 0.3333, 0.1245], ["C", 0.6667, 0.6667, 0.1245], ["C", 0.8333, 0.0, 0.1245], ["C", 0.6667, 0.1667, 0.1245], ["C", 0.8333, 0.5, 0.1245], ["C", 0.0, 0.8333, 0.1245], ["C", 0.0, 0.3333, 0.1245], ["Si", 0.1667, 0.6667, 0.1659], ["Si", 0.3333, 0.0, 0.1659], ["Si", 0.1667, 0.1667, 0.1659], ["Si", 0.3333, 0.5, 0.1659], ["Si", 0.5, 0.8333, 0.1659], ["Si", 0.5, 0.3333, 0.1659], ["Si", 0.6667, 0.6667, 0.1659], ["Si", 0.8333, 0.0, 0.1659], ["Si", 0.6667, 0.1667, 0.1659], ["Si", 0.8333, 0.5, 0.1659], ["Si", 0.0, 0.8333, 0.1659], ["Si", 0.0, 0.3333, 0.1659], ["C", 1.0, 0.5, 0.1796], ["C", 0.1667, 0.8333, 0.1796], ["C", 0.0, 0.0, 0.1796], ["C", 0.1667, 0.3333, 0.1796], ["C", 0.3333, 0.6667, 0.1796], ["C", 0.3333, 0.1667, 0.1796], ["C", 0.5, 0.5, 0.1796], ["C", 0.6667, 0.8333, 0.1796], ["C", 0.5, 1.0, 0.1796], ["C", 0.6667, 0.3333, 0.1796], ["C", 0.8333, 0.6667, 0.1796], ["C", 0.8333, 0.1667, 0.1796], ["Si", 1.0, 0.5, 0.2212], ["Si", 0.1667, 0.8333, 0.2212], ["Si", 0.0, 0.0, 0.2212], ["Si", 0.1667, 0.3333, 0.2212], ["Si", 0.3333, 0.6667, 0.2212], ["Si", 0.3333, 0.1667, 0.2212], ["Si", 0.5, 0.5, 0.2212], ["Si", 0.6667, 0.8333, 0.2212], ["Si", 0.5, 1.0, 0.2212], ["Si", 0.6667, 0.3333, 0.2212], ["Si", 0.8333, 0.6667, 0.2212], ["Si", 0.8333, 0.1667, 0.2212], ["C", 0.1667, 0.6667, 0.2351], ["C", 0.3333, 0.0, 0.2351], ["C", 0.1667, 0.1667, 0.2351], ["C", 0.3333, 0.5, 0.2351], ["C", 0.5, 0.8333, 0.2351], ["C", 0.5, 0.3333, 0.2351], ["C", 0.6667, 0.6667, 0.2351], ["C", 0.8333, 0.0, 0.2351], ["C", 0.6667, 0.1667, 0.2351], ["C", 0.8333, 0.5, 0.2351], ["C", 0.0, 0.8333, 0.2351], ["C", 0.0, 0.3333, 0.2351], ["H", 0.1667, 0.6667, 0.2586], ["H", 0.3333, 0.0, 0.2586], ["H", 0.1667, 0.1667, 0.2586], ["H", 0.3333, 0.5, 0.2586], ["H", 0.5, 0.8333, 0.2586], ["H", 0.5, 0.3333, 0.2586], ["H", 0.6667, 0.6667, 0.2586], ["H", 0.8333, 0.0, 0.2586], ["H", 0.6667, 0.1667, 0.2586], ["H", 0.8333, 0.5, 0.2586], ["H", 0.0, 0.8333, 0.2586], ["H", 0.0, 0.3333, 0.2586], ["O", 0.6994, 0.4562, 0.7503], ["O", 0.3643, 0.6414, 0.7551], ["Nb", 0.3757, 0.1304, 0.7088], ["O", 0.8113, 0.1379, 0.9654], ["Nb", 0.5232, 0.6707, 0.7774], ["O", 0.2961, 0.1548, 0.6381], ["O", 0.3387, 0.658, 0.9633], ["O", 0.216, 0.597, 0.8528], ["O", 0.4546, 0.4442, 0.7724], ["O", 0.0011, 0.3195, 0.8603], ["O", 0.9268, 0.5414, 0.8339], ["O", 0.1526, 0.6732, 0.6808], ["O", 0.574, 0.9846, 0.6835], ["O", 0.4844, 0.9964, 0.637], ["O", 0.8592, 0.6811, 0.9638], ["Nb", 0.4705, 0.9607, 0.8042], ["O", 0.8477, 0.7773, 0.9102], ["Nb", 0.1706, 0.614, 0.7511], ["O", 0.8728, 0.6892, 0.6398], ["Hf", 0.5204, 0.1175, 0.8775], ["O", 0.2635, 0.2079, 0.6954], ["O", 0.8874, 0.6309, 0.701], ["O", 0.1537, 0.842, 0.9645], ["O", 0.8162, 0.9978, 0.916], ["O", 0.5474, 0.2235, 0.6906], ["O", 0.5624, 0.7899, 0.9166], ["O", 0.0661, 0.2835, 0.6808], ["O", 0.7991, 0.1495, 0.6376], ["O", 0.0686, 0.4737, 0.7219], ["Nb", 0.7032, 0.7817, 0.8878], ["O", 0.0571, 0.2086, 0.9017], ["O", 0.2812, 0.3619, 0.8527], ["O", 0.609, 0.4139, 0.8163], ["O", 0.6945, 0.3432, 0.9626], ["O", 0.1452, 0.7912, 0.8557], ["Hf", 0.4979, 0.4843, 0.8486], ["O", 0.6818, 0.7024, 0.7537], ["O", 0.3409, 0.6956, 0.6364], ["O", 0.1454, 0.3044, 0.9647], ["Nb", 0.3727, 0.8321, 0.6681], ["Nb", 0.5503, 0.3445, 0.7766], ["O", 0.1913, 0.3286, 0.6352], ["O", 0.2348, 0.5687, 0.9056], ["Nb", 0.0257, 0.4321, 0.6809], ["O", 0.5272, 0.144, 0.7913], ["Nb", 0.6679, 0.1661, 0.6646], ["O", 0.725, 0.2395, 0.8621], ["O", 0.6374, 0.0862, 0.9074], ["O", 0.4991, 0.5157, 0.9625], ["O", 0.7916, 0.4883, 0.9012], ["Nb", 0.1214, 0.6491, 0.8259], ["O", 0.6541, 0.8161, 0.6384], ["Hf", 0.4154, 0.5859, 0.9318], ["O", 0.8911, 0.3148, 0.9172], ["O", 0.9984, 0.0284, 0.636], ["O", 0.3145, 0.1785, 0.9628], ["O", 0.8289, 0.315, 0.6868], ["O", 0.5219, 0.3079, 0.8691], ["O", 0.4145, 0.1879, 0.7473], ["O", 0.7364, 0.768, 0.6943], ["O", 0.09, 0.5476, 0.7884], ["O", 0.0609, 0.7018, 0.9147], ["Nb", 0.0108, 0.8364, 0.9375], ["O", 0.0055, 0.4809, 0.6397], ["O", 0.1385, 0.0127, 0.9172], ["Nb", 0.6675, 0.9819, 0.9419], ["O", 0.4358, 0.7075, 0.6872], ["O", 0.7143, 0.6256, 0.8598], ["O", 0.5137, 0.5241, 0.6394], ["O", 0.0081, 0.996, 0.964], ["O", 0.567, 0.8692, 0.7873], ["Nb", 0.1475, 0.1684, 0.6605], ["O", 0.3182, 0.9416, 0.6944], ["Nb", 0.7186, 0.6058, 0.7201], ["O", 0.6684, 0.838, 0.9668], ["O", 0.5006, 0.5942, 0.8853], ["O", 0.5579, 0.5074, 0.6978], ["O", 0.5148, 0.9933, 0.964], ["O", 0.1672, 0.7702, 0.7434], ["Nb", 0.1825, 0.1936, 0.9363], ["O", 0.4989, 0.6174, 0.8165], ["O", 0.1767, 0.8355, 0.638], ["O", 0.2752, 0.8238, 0.8021], ["Nb", 0.852, 0.4384, 0.9358], ["O", 0.652, 0.2989, 0.6376], ["O", 0.357, 0.9168, 0.8974], ["Hf", 0.8426, 0.1487, 0.8851], ["O", 0.3103, 0.367, 0.9158], ["Nb", 0.1722, 0.3891, 0.8803], ["O", 0.0024, 0.5092, 0.9644], ["Nb", 0.0236, 0.7593, 0.6701], ["O", 0.7518, 0.9381, 0.8632], ["O", 0.0645, 0.9353, 0.6812], ["Nb", 0.2121, 0.7371, 0.8895], ["O", 0.4904, 0.9842, 0.8442], ["Nb", 0.5774, 0.6759, 0.6693], ["Hf", 0.7496, 0.4451, 0.859]]}, "definitions": "The barrier for holes is the channel's valence edge less the insulator's, and that for electrons is the insulator's conduction edge less the channel's. By our own rule, the glass's valence edge passes over one filled level for every 20 anions, which in oxides usually puts it 0.2 to 0.7 eV under the highest, and with nitrogen can put it further. Its conduction edge passes over up to as many empty levels that are spread over fewer than ten atoms.", "run_times": ["r²SCAN and HSE06 on the channel's crystal (8 atoms): 8 s on 16 vCPUs (Intel Xeon).", "melt, quench and vibrations of the glass with PET-MAD, 6 runs (102 atoms): 2,470 to 2,648 s each on 4 vCPUs (AMD EPYC).", "r²SCAN relaxation of the glass in the DFT code, 6 runs (102 atoms): 309 to 752 s each on 16 vCPUs (AMD EPYC, Intel Xeon).", "levels of the glass in the DFT code, once with HSE06 and twice with dielectric-dependent PBE0, 6 runs (102 atoms): 361 to 757 s each on 16 vCPUs (AMD EPYC, Intel Xeon).", "melt and quench of the insulator on the channel with PET-MAD, 10 runs (265 atoms): 871 to 1,780 s each on 16 vCPUs (AMD EPYC, Intel Xeon).", "r²SCAN relaxation of the stack in the DFT code, 10 runs (361 atoms): 284 to 570 s each on 16 vCPUs (Intel Xeon)."]}